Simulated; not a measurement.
{"formula": "V4AuZnC2", "space_group": "P-6m2", "property": "plasma frequency and Fermi velocity", "method": {"name": "r²SCAN", "program": "The DFT code and BoltzTraP2 26.3.1", "known_error": "In our tests on 28 metals, its plasma frequencies missed the measured ones by 13% in the median and were mostly too high, most of all in the magnets Fe and FeSn, at 1.7 and 2.6 times the measured."}, "notes": ["BoltzTraP2 interpolated the bands from 156 irreducible k-points. The sums over the Fermi surface are at 300 K, without spin–orbit coupling. The plasma frequency is Drude's, unscreened. All electrons are taken to have one mean free path λ, which isn't calculated. Correlations that make electrons heavier are left out."], "values": {"plasma_frequency_eV": 2.92, "rms_fermi_velocity_1e5_m_per_s": 2.98, "resistivity_times_mean_free_path_1e-16_ohm_m2": 18.5, "lowest_plasma_frequency_eV": 2.8, "highest_plasma_frequency_eV": 2.98, "resistivity_times_mean_free_path_along_best_axis_1e-16_ohm_m2": 16.8, "resistivity_times_mean_free_path_along_worst_axis_1e-16_ohm_m2": 23.2}, "structure": {"cell": {"a": 2.915, "c": 13.144}, "sites": [["V", "2g", 0, 0, 0.3359], ["V", "2h", "1/3", "2/3", 0.1717], ["Au", "1a", 0, 0, 0], ["Zn", "1d", "1/3", "2/3", 0.5], ["C", "2i", "2/3", "1/3", 0.2543]], "relaxed_in": "r²SCAN", "starting_structure": "a calculated one from the Open Quantum Materials Database"}, "ground_state": {"method": "r²SCAN", "program": "dft", "energy_above_hull_meV_per_atom": 51, "magnetic_order": "none"}, "notes_on_the_results": {"notes": ["The plasma frequency is 2.98 eV in the ab plane and 2.80 along c, with a root mean square of 2.92. On their own k-mesh, these sums have 0.44 states per eV and atom at the Fermi level.", "The resistivity times λ is 16.8 × 10⁻¹⁶ Ω m² in the ab plane and 23.2 along c, with a harmonic mean of 18.5."]}, "run_times": {"this_property": ["r²SCAN single point with band energies, 2 runs (8 atoms, 588 k-points): 13 s (bands at 90 k-points) and 16 s (bands at 156 k-points) on 4 vCPUs (AMD EPYC).", "r²SCAN single point with band energies (8 atoms, 588 k-points, bands at 320 k-points): 13 s on 16 vCPUs (AMD EPYC).", "BoltzTraP2, band interpolation and Boltzmann transport, 2 runs (8 atoms, 7 bands): 3 s (90 irreducible k-points) and 3 s (156 irreducible k-points) on 4 vCPUs (Intel Xeon).", "Together these used 5.8 vCPU-minutes."]}}